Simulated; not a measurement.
{"formula": "TiTa5C4", "space_group": "C2/m", "property": "plasma frequency and Fermi velocity", "method": {"name": "r²SCAN", "program": "The DFT code and BoltzTraP2 26.3.1", "known_error": "In our tests on 28 metals, its plasma frequencies missed the measured ones by 13% in the median and were mostly too high, most of all in the magnets Fe and FeSn, at 1.7 and 2.6 times the measured."}, "notes": ["BoltzTraP2 interpolated the bands from 1171 irreducible k-points. The sums over the Fermi surface are at 300 K, without spin–orbit coupling. The plasma frequency is Drude's, unscreened. All electrons are taken to have one mean free path λ, which isn't calculated. Correlations that make electrons heavier are left out."], "structure": {"cell": {"a": 13.586, "b": 3.095, "c": 6.184, "beta": 103.61}, "sites": [["Ti", "2a", 0, 0, 0], ["Ta", "2c", 0, 0, 0.5], ["Ta", "4i", 0.3342, 0, 0.6731], ["Ta", "4i", 0.3355, 0, 0.1589], ["C", "4i", 0.1653, 0, 0.0838], ["C", "4i", 0.4973, 0, 0.7506]], "relaxed_in": "r²SCAN", "starting_structure": "a calculated one from the Alexandria database"}, "values": {"plasma_frequency_eV": 3.22, "rms_fermi_velocity_1e5_m_per_s": 4.09, "resistivity_times_mean_free_path_1e-16_ohm_m2": 21.4, "lowest_plasma_frequency_eV": 2.3, "highest_plasma_frequency_eV": 3.85, "resistivity_times_mean_free_path_along_best_axis_1e-16_ohm_m2": 15.3, "resistivity_times_mean_free_path_along_worst_axis_1e-16_ohm_m2": 35.8}, "ground_state": {"method": "r²SCAN", "program": "dft", "energy_above_hull_meV_per_atom": 77, "magnetic_order": "none"}, "notes_on_the_results": {"notes": ["The plasma frequency is 3.85 eV along b, 3.33 along c and 2.30 normal to the bc plane, with a root mean square of 3.22. On their own k-mesh, these sums have 0.30 states per eV and atom at the Fermi level.", "The resistivity times λ is 15.3 × 10⁻¹⁶ Ω m² along b, 21.3 along c and 35.8 normal to the bc plane, with a harmonic mean of 21.4."]}, "run_times": {"this_property": ["r²SCAN single point with band energies, 5 runs (10 atoms, 405 k-points): from 9 s (bands at 168 k-points) to 22 s (bands at 1,171 k-points) on 16 vCPUs (AMD EPYC), summing to 67 s.", "BoltzTraP2, band interpolation and Boltzmann transport, 3 runs (10 atoms, 4 bands): from 2 s (429 irreducible k-points) to 6 s (1,171 irreducible k-points) on 4 vCPUs (AMD EPYC), summing to 11 s.", "Together these used 19 vCPU-minutes."]}}